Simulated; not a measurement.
{"formula": "LaCuAs2", "space_group": "Fmm2", "property": "relaxed structure and formation energy", "method": {"name": "r²SCAN", "program": "our DFT code", "known_error": "On compounds other than oxides and halides in our tests, it missed measured formation enthalpies by 0.06 eV per atom and volumes by 1.6% on average. Its competing phases and elements may have used any of our builds. Put on one zero, their energies agreed within 0.13 meV per atom in nine of ten, but about one magnetic run in fifty ended in another state."}, "notes": ["A learned potential took the relaxation's first steps, and DFT finished it. No distortion of lower symmetry was looked for, except any that an order of spins or orbitals brings, so the crystal may be unstable against one.", "The hull is built from a list of measured and predicted phases of these elements, in the same method. Most of those were relaxed by a learned potential and then loosely by DFT, which in a few left the potential's cell as it was.", "In our tests the cohesive energies of 22 transition metals missed by 0.4 eV per atom on average, and a compound carries its elements' errors in proportion.", "The states at the Fermi level are averaged over about 0.1 eV.", "A label such as As1 counts that element's sites, in the structure's order.", "The formation energy is relative to double hcp La, fcc Cu and black As (not its usual form)."], "structure": {"cell": {"a": 5.695, "b": 20.676, "c": 5.697}, "sites": [["La", "8c", 0, 0.1203, 0], ["Cu", "8b", 0.25, 0.25, 0.249], ["As", "8c", 0, 0.1788, 0.4994], ["As", "8d", 0.2207, 0, 0.2684]], "relaxed_in": "r²SCAN", "before_relaxation": {"source": "a guess, made by putting other elements into another crystal's structure, and relaxing or resizing it with learned potentials", "space_group": "Fmm2", "cell": {"a": 5.703, "b": 20.293, "c": 5.744}, "sites": [["La", "8c", 0, 0.1198, 0], ["Cu", "8b", 0.25, 0.25, 0.2476], ["As", "8c", 0, 0.1778, 0.5001], ["As", "8d", 0.2172, 0, 0.2679]]}}, "values": {"formation_energy_eV_per_atom": -0.994, "energy_above_hull_meV_per_atom": 0, "cohesive_energy_eV_per_atom": 4.39, "band_gap_eV": 0.0, "states_at_fermi_level_per_eV_per_atom": 0.17, "unenhanced_sommerfeld_coefficient_mJ_per_K2_per_mol_of_atoms": 0.41, "density_g_per_cm3": 6.98, "volume_Å3_per_atom": 20.96, "magnetic_order": "none", "dimensions_of_bonding": 3, "is_polar": true, "nearest_neighbours_Å": {"Cu–As": 2.49, "As–As": 2.51, "La–As": 3.09}, "neighbours": {"La": "8 As at 3.09 to 3.23 Å, 4 Cu (2 at 3.35 and 2 at 3.36 Å) and 4 La at 4.03 Å [1 more As at 4.15 Å]", "Cu": "4 As (2 at 2.49 and 2 at 2.50 Å), 4 Cu at 2.85 Å and 4 La (2 at 3.35 and 2 at 3.36 Å) [CuAs₄ tetrahedron]", "As1": "4 Cu (2 at 2.49 and 2 at 2.50 Å) and 4 La (3 at 3.09 and 1 at 3.10 Å)", "As2": "3 As (1 at 2.51 and 2 at 2.87 Å) and 4 La (2 at 3.18 and 2 at 3.23 Å)"}, "lowest_mixture_of_other_formulas": [{"formula": "La4Cu5As8", "space_group": "Amm2", "share_of_atoms": 0.85, "formation_energy_eV_per_atom": -0.927, "structure_is_from": "the Materials Project"}, {"formula": "LaAs2", "space_group": "P2_1/c", "share_of_atoms": 0.15, "formation_energy_eV_per_atom": -1.237, "structure_is_from": "the Materials Project"}], "energy_above_that_mixture_meV_per_atom": -21}, "notes_on_the_results": {"notes": ["Through its 8 As, La shares faces with 5 La, edges with 4 Cu, and corners with 8 La and 8 Cu. Through its 4 As, Cu shares edges with 4 La and 4 Cu, and corners with 8 La and 4 Cu (Cu–As–Cu 108°).", "An estimate puts this formula's other structure higher. It rests on a stored DFT result in VASP's r²SCAN, shifted by a fit to the scale of our DFT code's r²SCAN. Only the shift depends on a structure that a learned potential relaxed. The nearest is in space group P4/nmm, and is estimated to lie about 10 meV per atom higher.", "The relaxed crystal is itself among the listed phases, one built by analogy.", "No lower state came from starting with parallel spins.", "Its electrons could fill whole bands, but these overlap the next by at least 0.94 eV."]}, "run_times": {"relaxation_and_ground_state": ["The learned potential PET-MAD, first guess at the structure, which DFT may not use (8 atoms): 13 s on 4 vCPUs (AMD EPYC).", "Our DFT code, r²SCAN single point, 5 runs (8 atoms): from 13 s (200 k-points, light settings) to 30 s (576 k-points) on 4 vCPUs (AMD EPYC), summing to 1.8 min.", "Our DFT code, r²SCAN relaxation (8 atoms, 243 k-points, 5 steps): 13 s on 16 vCPUs (AMD EPYC).", "Our DFT code, r²SCAN single point with band energies (8 atoms, 256 k-points, bands at 253 k-points): 19 s on 16 vCPUs (AMD EPYC).", "Together these used 16 vCPU-minutes."]}}